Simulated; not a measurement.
{"formula": "ZnIn2SnO6", "space_group": "R3", "property": "surface energy and band edges", "of": {"face": "(1 0 -1 4)", "terminations": ["half a plane of O, with 2 O at 0.89 Å and Sn at 1.16 Å beneath it as cut", "half a plane of O, with 2 O at 0.76 Å and 2 In at 1.18 Å beneath it as cut"]}, "method": {"name": "r²SCAN on a slab", "program": "dft"}, "notes": ["The cut leaves half of one plane on each side, and a face that ends in a whole plane can have very different values.", "The cut breaks 9.4 In–O (2.12 to 2.26 Å), 7.1 Zn–O (2.03 to 2.31 Å) and 2.4 Sn–O (2.13 Å) bonds per nm², for the two new faces together.", "The slab's two sides differ, so its energy and stress are their means, and any pair of numbers is in the order of the terminations.", "The slab is bare and stoichiometric. A learned potential (PET-OMat) chose its cut.", "The values leave out spin–orbit coupling.", "The remaining notes are on the crystal's structure and ground state.", "The gap of an oxide of Zn, Cd, In or tetravalent Sn in r²SCAN is often half the real one."], "caution": "Some of these results are doubtful; see the notes after them.", "values": {"mean_surface_energy_J_per_m2": null, "ionisation_energy_eV": null, "electron_affinity_eV": null}, "structure": {"cell": {"a": 5.398, "c": 14.326}, "sites": [["Zn", "3a", 0, 0, 0], ["In", "3a", 0, 0, 0.2199], ["In", "3a", 0, 0, 0.7235], ["Sn", "3a", 0, 0, 0.5121], ["O", "9b", 0.012, 0.7118, 0.6112], ["O", "9b", 0.0198, 0.3137, 0.1135]], "relaxed_in": "r²SCAN", "starting_structure": "a calculated one from the Alexandria database", "slab": {"atoms": 60, "thickness_A": 17.1, "surface_cell": {"a": 5.4, "b": 7.85, "gamma": 90.0}}}, "ground_state": {"method": "r²SCAN", "program": "dft", "energy_above_hull_meV_per_atom": 40, "magnetic_order": "none"}, "notes_on_the_results": {"notes": ["As cut, the slab has an electric field inside, from a polar cut or from charge that passes between its sides, and it wasn't relaxed. Another termination of this face needn't have one. Such a field tilts a slab's levels, and makes its energy depend on its thickness. So its figures are unreliable, and none is given as a value."], "on_the_method": {"known_error": "None applies, since it gives no value."}}, "run_times": {"this_property": ["The learned potential PET-OMat, first guess at the structure, which DFT may not use (10 atoms): 8 s on 4 vCPUs (AMD EPYC).", "The learned potential PET-OMat, screening and relaxations of candidate slabs, 6 runs (at most 128 atoms): from 1.8 min (1 face) to 5.2 min (14 faces) on 16 vCPUs, summing to 17 min.", "r²SCAN single point, 15 runs: from 13 s (50 atoms, 16 k-points, cell with vacuum) to 4.8 min (90 atoms, 55 k-points, cell with vacuum) on 16 vCPUs (AMD EPYC), summing to 17 min.", "r²SCAN single point, 5 runs: from 12 s (10 atoms, 96 k-points) to 38 s (40 atoms, 6 k-points, cell with vacuum) on 4 vCPUs (AMD EPYC), summing to 89 s.", "r²SCAN single point, 3 runs (10 atoms): from 9 s (112 k-points) to 78 s (1,694 k-points) on 4 vCPUs (AMD EPYC), summing to 96 s.", "r²SCAN relaxation in a fixed cell, 2 runs (9 k-points, cell with vacuum): 22 s (40 atoms, 5 steps) and 39 s (60 atoms, 6 steps) on 16 vCPUs (AMD EPYC).", "r²SCAN single point with band energies (60 atoms, 12 k-points, bands at 29 k-points, cell with vacuum): 71 s on 16 vCPUs (AMD EPYC).", "r²SCAN single point with band energies, 2 runs (10 atoms, bands at 1 k-point): 6 s (4×4×4 k-mesh) and 7 s (98 k-points) on 4 vCPUs (AMD EPYC).", "HSE06 single point with band energies (10 atoms, 98 k-points, bands at 2 k-points): 14 s on 16 vCPUs (AMD EPYC).", "HSE06 single point (40 atoms, 6 k-points, cell with vacuum): 59 s on 16 vCPUs (AMD EPYC).", "Together these used 10 vCPU-hours.", "These runs were for 6 cuts of its faces together."]}}